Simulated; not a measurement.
{"formula": "Sc6RhAg5", "space_group": "Cmmm", "property": "Bader charges", "method": {"name": "r²SCAN, with Bader's analysis of the density", "program": "our DFT code", "known_error": "In our tests on over 100 crystals, our DFT code's and VASP's mean charges of an element differed by 0.01 e in the median, and by about 0.3 e at most, in perchlorates, where our DFT code's match a calculation with all the electrons."}, "notes": ["A Bader charge is not an oxidation state: in a salt it's usually smaller, and in an alloy it also counts how the atoms share the space.", "Our own script averages the atoms' charges, and gives any maximum of the density on a bond between two like atoms of a non-metal or metalloid to those atoms.", "Electrons between the atoms, as in an electride, count as an atom's unless the density has a maximum there."], "values": {"mean_charges_e": {"Sc": 1.55, "Rh": -2.12, "Ag": -1.44}, "mean_basin_volumes_Å3": {"Sc": 11.8, "Rh": 28.4, "Ag": 26.6}}, "structure": {"cell": {"a": 4.784, "b": 14.335, "c": 6.765}, "sites": [["Sc", "4k", 0, 0, 0.2373], ["Sc", "8n", 0, 0.3402, 0.2438], ["Rh", "2b", 0.5, 0, 0], ["Ag", "2c", 0.5, 0, 0.5], ["Ag", "4i", 0, 0.1718, 0], ["Ag", "4j", 0, 0.1688, 0.5]], "relaxed_in": "r²SCAN", "starting_structure": "a calculated one from the Alexandria database"}, "ground_state": {"method": "r²SCAN", "program": "our DFT code", "energy_above_hull_meV_per_atom": 12, "magnetic_order": "none"}, "run_times": {"this_property": ["Our DFT code, r²SCAN single point with Bader charges (12 atoms, 384 k-points): 12 s on 16 vCPUs (AMD EPYC)."]}}